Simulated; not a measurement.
{"formula": "CaHf(SO4)3", "space_group": "R3c", "property": "effective masses", "method": {"name": "r²SCAN without spin–orbit coupling or phonons, as the bare bands' conductivity masses, averaged over each edge's carriers at 300 K", "program": "The DFT code and BoltzTraP2 26.3.1"}, "notes": ["A carrier's mass is the harmonic mean over directions.", "The distance to the next band is the least at one k-point, among the states within 0.1 eV of the edge.", "Coordinates of k are in the reciprocal axes of the conventional cell.", "The remaining notes are on the crystal's structure and ground state.", "The gap in r²SCAN is typically 20 to 30% too narrow, by our tests."], "caution": "Some of these results are doubtful; see the notes after them.", "structure": {"cell": {"a": 8.948, "c": 23.542}, "sites": [["Ca", "6a", 0, 0, -0.0015], ["Hf", "6a", 0, 0, 0.2103], ["S", "18b", 0.0702, 0.3718, 0.2763], ["O", "18b", 0.0279, 0.207, 0.5617], ["O", "18b", 0.0786, 0.2126, 0.2616], ["O", "18b", 0.0914, 0.4363, 0.6277], ["O", "18b", 0.194, 0.452, 0.3253]], "relaxed_in": "r²SCAN", "starting_structure": "a calculated one from the Materials Project"}, "values": {"electron_mass_mₑ": 4.6, "electron_masses_by_direction_mₑ": {"in the ab plane": 5.5, "along c": 3.5}, "electron_density_of_states_mass_mₑ": 9.8, "effective_density_of_conduction_states_at_300_K_per_cm3": 7.7e+20, "conduction_bottom_at": "zone-boundary point k = (0, 0.5, 1)", "distance_to_the_next_conduction_band_eV": 0.0, "hole_mass_mₑ": 14, "hole_masses_by_direction_mₑ": {"in the ab plane": 25, "along c": 7.2}, "hole_density_of_states_mass_mₑ": 15, "effective_density_of_valence_states_at_300_K_per_cm3": 1.5e+21, "valence_top_at": "Γ", "distance_to_the_next_valence_band_eV": 0.0}, "ground_state": {"method": "r²SCAN", "program": "dft", "energy_above_hull_meV_per_atom": 0, "magnetic_order": "none"}, "notes_on_the_results": {"notes": ["Two bands meet at the valence top.", "With spin–orbit coupling the conduction bottom is at Γ, so the electrons' masses may differ from these."], "on_the_method": {"known_error": "We have no test on bands as narrow as its electrons' and holes', whose masses depend strongly on the functional, and whose real carriers often hop as small polarons."}}, "run_times": {"this_property": ["r²SCAN single point with band energies, 5 runs (34 atoms, 16 k-points): from 19 s (bands at 17 k-points) to 3.7 min (bands at 320 k-points) on 16 vCPUs (AMD EPYC), summing to 10 min.", "BoltzTraP2, band interpolation and Boltzmann transport (34 atoms, 16 bands, 235 irreducible k-points): 7 s on 4 vCPUs (AMD EPYC).", "Together these used 2.8 vCPU-hours."]}}